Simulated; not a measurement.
{"formula": "Ag2SiS3", "space_group": "P2_1/c", "property": "surface energy and band edges", "of": {"face": "(0 1 0)", "termination": "Ag, with S at 0.63 Å, half a plane of S at 0.94 Å, S at 1.47 Å, Si at 1.57 Å and Ag at 2.40 Å beneath it as cut"}, "method": {"name": "r²SCAN on a slab, with HSE06 for the band edges that are marked so", "program": "dft", "known_error": "In our tests on ten faces, ionisation energies were on average 0.4 eV off in HSE06 and 0.8 in r²SCAN, and up to 1.1 and 1.7 too low (MgO), and seven faces' affinities 0.3 and 0.4 eV off on average, and up to 0.9 and 1.2; the surface energy is untested."}, "notes": ["The cut isn't flat, but goes round some atoms.", "The Ag–Ag pairs were taken for bonds by their distances alone. Here those atoms are at most weakly bonded to each other, so those pairs are better read as contacts.", "The slab is bare and stoichiometric. A learned potential (PET-OMat) chose its cut and starting positions, from which r²SCAN relaxed it, with its middle held. A reconstruction may have been missed.", "The remaining notes are on the crystal's structure and ground state.", "r²SCAN puts Cu's and Ag's filled d levels too high, so such a compound's gap is typically 0.6 to 1.1 eV too narrow, and can close."], "caution": "Some of these results are doubtful; see the notes after them.", "values": {"surface_energy_J_per_m2": 0.39, "ionisation_energy_eV": 5.89, "electron_affinity_eV": 4.04, "ionisation_energy_hse06_eV": 6.34, "electron_affinity_hse06_eV": 3.82, "gap_at_face_eV": 1.85, "tensile_surface_stress_averaged_over_directions_N_per_m": -0.5, "outer_atoms_move_out_from_slab_middle_A": {"Ag": -0.7}}, "structure": {"cell": {"a": 6.642, "b": 6.657, "c": 13.241, "beta": 118.19}, "sites": [["Ag", "4e", 0.0089, 0.1092, 0.3931], ["Ag", "4e", 0.2559, 0.5299, 0.7522], ["Si", "4e", 0.3447, 0.6547, 0.4995], ["S", "4e", 0.0589, 0.7499, 0.3485], ["S", "4e", 0.3478, 0.1705, 0.0199], ["S", "4e", 0.391, 0.7035, 0.1501]], "relaxed_in": "r²SCAN", "starting_structure": "a calculated one from the Materials Project", "slab": {"atoms": 72, "thickness_A": 20.0, "surface_cell": {"a": 6.64, "b": 11.68, "gamma": 88.1}}}, "ground_state": {"method": "r²SCAN", "program": "dft", "energy_above_hull_meV_per_atom": 3, "magnetic_order": "none"}, "notes_on_the_results": {"notes": ["Relaxing moves Ag atoms by up to 1.4 Å, so the values are of a face that has rearranged, and may no longer end as it was cut.", "The cut breaks 10.3 Ag–S (2.52 to 2.66 Å) and 5.2 Ag–Ag (3.15 to 3.23 Å) bonds per nm², besides 2.6 Ag–S (3.15 Å) contacts, for the two new faces together.", "The remaining notes are on the crystal's structure and ground state.", "Learned potentials relaxed some other structures of this formula and put them higher, and DFT didn't calculate them, so one may still be lower."]}, "run_times": {"this_property": ["The learned potential PET-OMat, first guess at the structure, which DFT may not use (24 atoms): 9 s on 4 vCPUs (Intel Xeon).", "The learned potential PET-OMat, screening and relaxations of candidate slabs, 3 runs (at most 128 atoms): from 2.5 min (1 face) to 10 min (16 faces) on 16 vCPUs, summing to 16 min.", "r²SCAN relaxation in a fixed cell, 10 runs (cell with vacuum): from 42 s (24 atoms, 9 k-points, 6 steps) to 9.2 min (72 atoms, 6 k-points, 8 steps) on 16 vCPUs, summing to 37 min.", "r²SCAN single point, 8 runs: from 14 s (24 atoms, 4 k-points, cell with vacuum) to 67 s (24 atoms, 16 k-points, cell with vacuum) on 4 vCPUs (AMD EPYC), summing to 4.8 min.", "r²SCAN single point, 10 runs: from 7 s (24 atoms, 48 k-points) to 2.4 min (72 atoms, 8 k-points, cell with vacuum) on 16 vCPUs, summing to 12 min.", "r²SCAN single point with band energies, 5 runs (cell with vacuum): from 1.8 min (48 atoms, 16 k-points, bands at 16 k-points) to 9.2 min (72 atoms, 8 k-points, bands at 17 k-points) on 16 vCPUs (AMD EPYC), summing to 20 min.", "r²SCAN single point with band energies (24 atoms, 18 k-points, bands at 1 k-point): 14 s on 4 vCPUs (AMD EPYC).", "HSE06 single point with band energies (24 atoms, 18 k-points, bands at 1 k-point): 2.2 min on 16 vCPUs (AMD EPYC).", "HSE06 single point, 5 runs (cell with vacuum): from 3.8 min (24 atoms, 4 k-points) to 23 min (48 atoms, 4 k-points) on 16 vCPUs, summing to 55 min.", "Together these used 38 vCPU-hours.", "These runs were for 5 cuts of its faces together."]}}